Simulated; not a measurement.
{"formula": "La2NiIr3Sb4", "space_group": "P-4m2", "property": "optical response and colour of a metal", "method": {"name": "r²SCAN", "program": "dft", "known_error": "In our tests on 21 metals, its reflectance near 633 nm missed the measured one by 4 percentage points in the median, but by 19 to 28 in copper, TiN and AuAl₂, and in an earlier test by 38 in VN."}, "notes": ["The spectrum is that of independent particles, without local fields or spin–orbit coupling. The free electrons' damping isn't calculated, but taken as 0.1 eV. The transitions between bands are smeared by 0.1 eV, and their lifetimes, which would smooth peaks and dips, are left out.", "A reflectance is a flat surface's at normal incidence, and the colour is that of its mirror reflection in daylight. They and ε are means over polarisations. The film is free-standing and has that mean ε, and the sunlight is AM1.5G. The sphere is far smaller than the wavelength, and a value for a range is a mean over photon energy.", "r²SCAN misplaces the f levels of La, so the transitions from or to them are unreliable.", "The lowest plasmon is taken as the first energy at which ε₁ rises through zero with an ε₂ under 2, or under 5 if that zero is sharp. The strongest peak of energy loss can lie far higher. Over 8 eV ε₁ often grazes zero, so the plasmon can be many eV wide, and another zero could have counted. Its energy hasn't been tested against measurement."], "structure": {"cell": {"a": 4.593, "c": 10.29}, "sites": [["La", "2g", 0, 0.5, 0.2435], ["Ni", "1a", 0, 0, 0], ["Ir", "1b", 0.5, 0.5, 0], ["Ir", "2g", 0, 0.5, 0.6214], ["Sb", "1c", 0.5, 0.5, 0.5], ["Sb", "1d", 0, 0, 0.5], ["Sb", "2g", 0, 0.5, 0.8753]], "relaxed_in": "r²SCAN", "starting_structure": "a calculated one from the Alexandria database"}, "values": {"unscreened_plasma_energy_of_free_electrons_eV": 3.56, "least_unscreened_plasma_energy_over_polarisations_eV": 2.42, "polarisation_of_plasmon_and_onset": "across c", "lowest_plasmon_eV": 15.77, "interband_onset_eV": null, "reflectance_percent": {"450 nm": 39, "550 nm": 40, "633 nm": 42, "650 nm": 42}, "permittivity_at_633_nm": {"ε1": 2.7, "ε2": 12}, "interband_ε2": {"0.5 eV": 65, "0.75 eV": 32, "1 eV": 22, "1.25 eV": 20, "1.5 eV": 15, "2 eV": 12, "3 eV": 11, "5 eV": 8.4}, "colour_CIELAB": {"L*": 70, "a*": -1, "b*": 2, "C*": 2}, "sunlight_absorbed_by_an_opaque_piece_percent": 49, "daylight_through_a_10_nm_film_percent": 35, "width_of_hyperbolic_range_eV": 0.0, "absorption_of_a_small_sphere_in_water_um2_per_um3": {"400 to 700 nm": 17, "700 to 1350 nm": 8.5}, "mean_interband_ε2_from_800_to_2500_nm": 28}, "ground_state": {"method": "r²SCAN", "program": "dft", "energy_above_hull_meV_per_atom": 26, "magnetic_order": "none"}, "notes_on_the_results": {"notes": ["The free electrons' plasma energy is 3.56 eV (4.0 across c and 2.4 along c). The plasmon is given for light polarised across c, where the crystal conducts best. That polarisation's ε₁ first rises through zero at 1.68 eV, but with an ε₂ of 13 that is too damped to count as a plasmon. The lowest zero that is sharp, or has little loss, is the plasmon at 15.77 eV.", "Up to 8 eV, the mean ε₂ of the transitions between bands has a local peak of 9.9 at 6.0 eV. For light polarised across c, the ε₂ of the transitions between bands is already over 1 at 0.3 eV, the lowest energy that is looked at, so no onset is given. A clear window, in which it stays under 1 just above the plasmon, is looked for only where the plasmon lies under 5 eV.", "The absorption of a small sphere of it in water has no strong, clear peak between 0.5 and 5 eV, but rises to 51 μm² per μm³ by 5 eV. The sphere's plasmon needs ε₁ near −3.5 and a small ε₂.", "From 4.81 eV to 5.08 eV, ε₁ is negative for one polarisation and positive for another, and that is the widest of several such stretches. But to count as hyperbolic it has to be larger in size than ε₂ in both, and no such range is 0.05 eV wide. Within that stretch it comes nearest at 4.96 eV, where ε is 1.5 + 8.8i across c and −0.71 + 8.5i along c."]}, "run_times": {"this_property": ["r²SCAN single point with independent-particle optics (10 atoms, 294 k-points, 147-point k-mesh for the optics, 184 bands, k·p interpolation between the k-points): 2.1 min on 4 vCPUs (AMD EPYC)."]}}